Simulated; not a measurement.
{"formula": "BaAg2SnSe3S", "space_group": "P1", "property": "band gap", "method": {"name": "HSE06, without phonons or spin–orbit coupling, but for the values that name the coupling", "program": "dft", "known_error": "In our tests on 80 compounds of Cu or Ag, HSE06 missed the measured gap by 0.35 eV on average, and was usually too narrow."}, "notes": ["The change that spin–orbit coupling makes to the gap is from HSE06 made self-consistent with it.", "Coordinates of k are in the reciprocal axes of the conventional cell."], "structure": {"cell": {"a": 6.548, "b": 6.554, "c": 6.588, "alpha": 114.93, "beta": 111.56, "gamma": 101.66}, "sites": [["Ag", "1a", 0, 0, 0], ["Ag", "1a", 0.3433, 0.345, 0.9649], ["Ba", "1a", 0.679, 0.1716, 0.4743], ["Sn", "1a", 0.172, 0.6846, 0.4747], ["Se", "1a", 0.2008, 0.7072, 0.8784], ["Se", "1a", 0.5437, 0.6413, 0.4636], ["Se", "1a", 0.8009, 0.3023, 0.0711], ["S", "1a", 0.156, 0.0539, 0.4882]], "relaxed_in": "r²SCAN+rVV10", "starting_structure": "a calculated one from the Open Quantum Materials Database"}, "values": {"band_gap_eV": 0.98, "gap_type": "indirect", "valence_top_at": "zone-boundary point k = (0.5, 0.5, −0.5)", "conduction_bottom_at": "Γ", "least_direct_gap_eV": 1.32, "least_direct_gap_at": "zone-boundary point k = (0.5, 0.5, −0.5)", "band_gap_with_spin_orbit_eV": 0.98, "least_direct_gap_with_spin_orbit_eV": 1.32}, "ground_state": {"method": "r²SCAN+rVV10", "program": "dft", "energy_above_hull_meV_per_atom": 4, "band_gap_eV": 0.47, "band_gap_with_spin_orbit_eV": 0.47, "magnetic_order": "none"}, "run_times": {"this_property": ["HSE06 single point with band energies, 2 runs (8 atoms): 22 s (3×3×3 k-mesh, bands at 1 k-point) and 44 s (4×4×4 k-mesh, bands at 2 k-points) on 16 vCPUs (AMD EPYC).", "HSE06 single point (8 atoms, 4×4×4 k-mesh): 1.9 min on 16 vCPUs (AMD EPYC).", "HSE06+SOC single point with band energies (8 atoms, 3×3×3 k-mesh, bands at 1 k-point): 2.5 min on 16 vCPUs (AMD EPYC).", "Together these used 88 vCPU-minutes."]}}